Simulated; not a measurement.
{"formula": "Sc5Hf3N8", "space_group": "R-3m", "property": "orbital make-up of the electronic states", "method": {"name": "r²SCAN, with Löwdin's projections of the states", "program": "our DFT code", "known_error": "In our tests on 61 crystals, our DFT code and VASP agreed within 0.05 eV on a centre and 1 point on a share nine times in ten, but another choice of orbitals often changes a share by 10 to 60% of itself, and typically moves a centre by 0.1 eV, or by 0.3 for an early metal's d and 0.7 for a metal's p."}, "notes": ["Our DFT code projects the states on free atoms' orbitals, made orthogonal by Löwdin's method, and our own script averages over energy, so counts and shares are approximate.", "A shell's centre is the mean energy of the middle 80% of its filled states, over all its element's atoms, and its marks are the means around their 10% and 90% points. Its count includes its share of the bonds, so a formally empty shell has one too.", "What a shell has below the lowest energy that is counted, as in the 2s bands of N, O and F, is left out, so its count can be short.", "Energies are from the Fermi level, and states are counted down to −12 eV. A shell may have gaps between its marks, so its centre is a mean and needn't be a level. Weight in a distant band can pull a mark far out, and the centre too.", "Densities of states are of both spins, and are converged to about 5%, except beside narrow peaks and in dips. Those at the Fermi level are averaged over about 0.1 eV, so beside a steep edge they take in its tail.", "The rest of the states lies in shells that aren't named, such as most elements' outer s, or in no orbital, as between the atoms. Most metals' empty p shells aren't projected on, so their neighbours' counts and shares take in part of that weight.", "The d shell of Sc is wide enough to take in part of the neighbours' states, so its weight in the filled states and at the Fermi level can be too high.", "These states are calculated without spin–orbit coupling, which would split Hf 5d."], "values": {"filled_shells": {"Sc 3d": {"electrons_per_atom": 1.5, "centre_eV": -4.14, "lower_mark_eV": -6.2, "upper_mark_eV": -0.7}, "Hf 5d": {"electrons_per_atom": 2.2, "centre_eV": -4.83, "lower_mark_eV": -6.7, "upper_mark_eV": -1.2}, "N 2p": {"electrons_per_atom": 4.2, "centre_eV": -4.77, "lower_mark_eV": -6.4, "upper_mark_eV": -3.4}}, "states_at_the_fermi_level_per_eV_per_atom": 0.2, "mean_states_per_eV_per_atom_in_ranges_from_the_fermi_level": {"−1.5 to 0 eV": 0.11, "−0.3 to 0 eV": 0.17, "0 to 0.3 eV": 0.21, "0 to 1.5 eV": 0.29}, "shares_at_the_fermi_level_percent": {"Sc 3d": 48, "Hf 5d": 32, "N 2p": 17, "the rest": 3}, "states_at_the_fermi_level_per_eV_per_atom_of_its_element": {"Sc 3d": 0.31, "Hf 5d": 0.34, "N 2p": 0.066}}, "structure": {"cell": {"a": 6.371, "c": 15.608}, "sites": [["Sc", "3a", 0, 0, 0], ["Sc", "3b", 0, 0, 0.5], ["Sc", "9d", 0.5, 0, 0.5], ["Hf", "9e", 0.5, 0, 0], ["N", "6c", 0, 0, 0.2516], ["N", "18h", 0.1652, 0.8348, 0.5848]], "relaxed_in": "r²SCAN", "starting_structure": "a calculated one from the Alexandria database"}, "ground_state": {"method": "r²SCAN", "program": "our DFT code", "energy_above_hull_meV_per_atom": 0, "magnetic_order": "none"}, "notes_on_the_results": {"notes": ["Within 1.5 eV of the Fermi level the density of states, per eV and atom and averaged over about 0.1 eV, is highest (0.41) at the upper end of that range. Within 1.5 eV of the Fermi level it is lowest (0.050) at the lower end of that range."]}, "run_times": {"this_property": ["Our DFT code, r²SCAN single point with density of states (16 atoms, 7×7×7 k-mesh, 13×13×13 k-mesh for the density of states): 22 s on 16 vCPUs (AMD EPYC)."]}}